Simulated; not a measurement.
{"formula": "K3VBr6", "space_group": "R-3c", "property": "lattice thermal conductivity", "of": {"temperature_K": 600}, "method": {"name": "the phonons' Boltzmann equation with three-phonon, four-phonon and isotope scattering but none by spins, and wave-like tunnelling between branches, on forces from r²SCAN+U+rVV10", "program": "The DFT code, phono3py 4.13 and FourPhonon 1.3, with our own scripts for the force constants", "known_error": "In our tests near 300 K, some in PBEsol, crystals that were too anharmonic for this method or had imaginary modes came out at 0.3 to 4 times the measured value."}, "notes": ["The crystal is taken as perfectly ordered, and any mixing of its elements on one kind of site, as in a solid solution, would usually lower the conductivity, and greatly if their masses differ widely.", "The forces are those of the antiferromagnetic state that was calculated, at 0 K. Heat that the spins carry is left out, and so is their scattering of phonons. That scattering would lower the lattice's part, above all where the spins are disordered. In our test at 300 K, MnF₂, MnO and MnTe, and NiO and Fe₂O₃ with a U, came out at 0.7 to 1.4 times their measured conductivities, but Cr₂O₃ at 3.4 times.", "Wavevectors q are in the reciprocal axes of the conventional cell.", "The remaining notes are on the crystal's structure and ground state.", "In our tests on five chlorides and bromides, the gap in r²SCAN with a U was up to 1.5 eV too narrow.", "r²SCAN+U+rVV10 can choose the wrong magnetic order, or give one to a crystal that really has none."], "caution": "Some of these results are doubtful; see the notes after them.", "structure": {"cell": {"a": 12.399, "c": 14.382}, "sites": [["K", "18e", 0.3774, 0, 0.25], ["V", "6b", 0, 0, 0], ["Br", "36f", 0.0291, 0.1806, 0.3957]], "relaxed_in": "r²SCAN+U+rVV10 (U = 1 eV on V)", "starting_structure": "a guess, made by putting other elements into another crystal's structure, and relaxing or resizing it with learned potentials"}, "values": {"conductivity_W_per_m_K": null}, "ground_state": {"method": "r²SCAN+U+rVV10", "program": "dft", "energy_above_hull_meV_per_atom": 0, "magnetic_order": "antiferromagnetic", "kind_of_order_is_decided_in_this_method": false}, "notes_on_the_results": {"notes": ["The conductivity isn't settled, since in displacements as large as thermal motion's at 600 K the cubic forces are 35.2% of the harmonic ones, and we trust force constants of the lattice at rest only up to 30%. The fitted force constants give no imaginary phonon.", "Its phonons' widths are on average 17.3% of their frequencies, counting none as over 100%, where we trust this perturbation theory only up to 8%. The solution itself came to 0.33 W/(m K), as a mean over directions. That and the figures below may be far off, and count as no values. In our tests, crystals that were too anharmonic mostly came out at 0.4 to 0.9 times their measured conductivities, but CuI at 4 times. The force constants were fitted to the forces in 70 randomly displaced supercells, with Born charges found by perturbation theory with PBEsol+U, on the crystal as relaxed in that, with a U of 2.4 eV on V.", "By direction, the solution came to 0.36 W/(m K) in the plane of a and b, and 0.27 along c.", "The heat capacity is 1.29 MJ/(m³ K). In displacements as large as classical thermal motion's, the cubic forces are 35% of the harmonic ones. The strongest bonds set that figure, which says little of a loosely held atom. Over all the modes, most of which carry little heat, the phonons' widths are on average 17.3% of their frequencies. Four-phonon collisions make 21% of the scattering of those that carry the heat.", "Half of the heat is carried by phonons below 21 cm⁻¹, and nine tenths below 67, in a spectrum that reaches 267 and whose widest gap runs from 175 to 220. Half is carried by free paths of over 5.2 nm, in modes that hold 0.69% of the heat capacity. Half is carried by phonons that are faster than 1.4 km/s, and half by those that live longer than 3.4 ps. These medians follow whichever modes still carry the heat, so more scattering can raise them.", "By frequency, in steps of 20 cm⁻¹ from zero, the shares of the heat are 43, 37, 9, 3, 1, 2 and 1%, with 4% above 140. By branch, counted from the lowest at each wavevector, the first 6 carry 25, 26, 24, 4, 3 and 1%, and the other 54 together 17%.", "These are the 8 modes with the largest shares of the heat on this mesh of 375 wavevectors, each with its number of equivalent wavevectors, its frequency, speed and lifetime, and their joint share: branch 3 at q = (1/5, 0, 0), ×6, 20 cm⁻¹, 3.1 km/s, 4.8 ps, 5.8%; branch 2 at q = (1/5, 0, 0), ×6, 11 cm⁻¹, 1.8 km/s, 11 ps, 4.2%; branch 1 at q = (1/5, 0, 0), ×6, 9 cm⁻¹, 1.4 km/s, 18 ps, 4.2%; branch 3 at q = (0, 0, 1/5), ×2, 10 cm⁻¹, 2.0 km/s, 28 ps, 3.5%; branch 3 at q = (1/5, 0, 1/5), ×6, 21 cm⁻¹, 2.7 km/s, 4.5 ps, 3.2%; branch 3 at q = (0, 1/5, 1/5), ×6, 23 cm⁻¹, 3.0 km/s, 3.4 ps, 2.9%; branch 2 at q = (0, 1/5, 1/5), ×6, 12 cm⁻¹, 1.5 km/s, 12 ps, 2.8%; branch 1 at q = (0, 1/5, 1/5), ×6, 11 cm⁻¹, 1.4 km/s, 15 ps, 2.8%. The modes nearest Γ also stand for the longer waves that the mesh misses, so their shares, and those of the lowest frequencies, depend on the mesh. The four-phonon rates are sampled at random, so the lifetime and share of a mode that is scattered mostly that way can be far off.", "It would be 15% higher without four-phonon scattering, the same with one isotope of each element, and the same by relaxation times, which treat every collision as resisting the flow. Tunnelling between modes gives 50% of it, or 0.17 W/(m K), which is left out of the shares of the heat above. Our own correction for the longest sound waves, which phono3py's mesh samples poorly, gives 8% of the conductivity. In grains of 100 nm, whose walls scatter every phonon, it is 0.32 W/(m K), or 97% as much. That includes 0.17 W/(m K) of tunnelling, which was calculated again with the walls' scattering added to the modes' widths. Of the heat in those grains, tunnelling aside, half is carried below 23 cm⁻¹ and nine tenths below 75, and the lowest three branches carry 72%. With tunnelling, the conductivity within such a grain is 0.35 W/(m K) along a, 0.35 along b and 0.25 along c. Tunnelling isn't calculated again for the mean values without four-phonon scattering and with one isotope of each element, but is held at 0.17 W/(m K).", "By the fitted force constants, the lowest optical mode at Γ is 35 cm⁻¹, with 82% of its kinetic energy on Br and 18% on K; and the lowest mode of the waves that double the cell, at q = (0, 1/2, 1), is 25 cm⁻¹, with 77% of its kinetic energy on Br and 23% on K. Under 40 cm⁻¹ the fit can be off by tens of cm⁻¹, and can hide a weak instability. A mode can be low because its atoms are heavy, so these shares needn't show which atom is held most loosely.", "At 600 K its phonons are strongly damped. Heat then also shifts their frequencies, which is left out, and can change the value by a third or more.", "A separate calculation of its harmonic spectrum, by frozen waves, found no imaginary mode at its own wavevectors.", "The remaining notes are on the crystal's structure and ground state.", "An estimate puts this formula's other structure higher. It rests on a stored DFT result in the DFT code's r²SCAN+U, shifted by a fit to the scale of the DFT code's r²SCAN+U+rVV10. Only the shift depends on a structure that a learned potential relaxed.", "The magnetic order is undecided, since the lowest states are too close to rank with confidence. The spins lie 7.2 Å or more apart and hardly couple, so they would be paramagnetic at all but the lowest temperatures.", "The gap depends on the order: in r²SCAN+U+rVV10 and on the same k-points, another state, with a net moment of 2.0 μB per formula unit, has a gap that is 0.12 eV narrower."]}, "run_times": {"this_property": ["Drawing of randomly displaced supercells: 1 s on 4 vCPUs (AMD EPYC).", "r²SCAN+U+rVV10 single point, 73 runs (spin-polarised): from 27 s (80 atoms, 2 k-points) to 16 min (100 atoms, 2×2×2 k-mesh) on 16 vCPUs, summing to 3.4 h.", "r²SCAN+U+rVV10 single point (100 atoms, 2 k-points, spin-polarised): 8.4 min on 32 vCPUs (Intel Xeon).", "PBEsol+U single point, 4 runs (20 atoms, 3×3×3 k-mesh, spin-polarised): from 29 s (light settings) to 37 s on 4 vCPUs (Intel Xeon), summing to 2.2 min.", "PBEsol+U single point (20 atoms, 54 k-points, spin-polarised): 15 s on 16 vCPUs (Intel Xeon).", "PBEsol+U search for the lowest filling of the orbitals, 2 runs (20 atoms, 4 k-points, spin-polarised, light settings): 14 to 95 s each on 4 vCPUs (Intel Xeon).", "PBEsol+U relaxation (20 atoms, 3×3×3 k-mesh, spin-polarised, 6 steps): 10 s on 16 vCPUs (Intel Xeon).", "PBEsol+U single point with band energies, 4 runs (20 atoms, 54 k-points, spin-polarised): from 12 s (bands at 19 k-points) to 38 s (bands at 57 k-points) on 16 vCPUs (Intel Xeon), summing to 2.0 min.", "PBEsol+U DFPT permittivity and Born charges with their ground state (20 atoms, 3×3×3 k-mesh, further k-points of its own for the field's response, spin-polarised): 2.0 min on 16 vCPUs (Intel Xeon).", "phono3py and FourPhonon, phonon Boltzmann transport with three-phonon scattering and randomly sampled four-phonon processes, after a fit of force constants to given forces (20 atoms, 375 three-phonon q-points): 5.3 min on 16 vCPUs (Intel Xeon).", "Together these used 61 vCPU-hours."]}}